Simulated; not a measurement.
{"formula": "HfZr4Rh", "space_group": "C2/m", "property": "Bader charges", "method": {"name": "r²SCAN, with Bader's analysis of the density", "program": "our DFT code", "known_error": "In our tests on over 100 crystals, our DFT code's and VASP's mean charges of an element differed by 0.01 e in the median, and by about 0.3 e at most, in perchlorates, where our DFT code's match a calculation with all the electrons."}, "notes": ["Sites are numbered by element in the order of the structure's list, and are given only where an element's atoms differ by 0.05 e or more.", "A Bader charge is not an oxidation state: in a salt it's usually smaller, and in an alloy it also counts how the atoms share the space.", "Our own script averages the atoms' charges, and gives any maximum of the density on a bond between two like atoms of a non-metal or metalloid to those atoms.", "Electrons between the atoms, as in an electride, count as an atom's unless the density has a maximum there.", "The values leave out spin–orbit coupling."], "values": {"mean_charges_e": {"Hf": 0.54, "Zr": 0.45, "Rh": -2.36}, "charges_of_unlike_sites_e": {"Zr1": 0.13, "Zr2": 0.78}, "mean_basin_volumes_Å3": {"Hf": 20.2, "Zr": 19.4, "Rh": 27.9}}, "structure": {"cell": {"a": 10.332, "b": 4.912, "c": 5.962, "beta": 123.72}, "sites": [["Hf", "2a", 0, 0, 0], ["Zr", "4i", 0.2984, 0, 0.6613], ["Zr", "4i", 0.3489, 0, 0.1874], ["Rh", "2c", 0, 0, 0.5]], "relaxed_in": "r²SCAN", "starting_structure": "a calculated one from the Alexandria database"}, "ground_state": {"method": "r²SCAN", "program": "our DFT code", "energy_above_hull_meV_per_atom": 68, "magnetic_order": "none"}, "run_times": {"this_property": ["Our DFT code, r²SCAN single point with Bader charges (6 atoms, 700 k-points): 36 s on 4 vCPUs (AMD EPYC)."]}}